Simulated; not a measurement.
{"formula": "Mg14SnBi", "space_group": "Amm2", "property": "electric field gradients and quadrupole couplings", "method": {"name": "r²SCAN", "program": "dft", "known_error": "In our tests on 74 crystals, 83 quadrupole couplings of various elements lay typically 10% from the measured ones, and within 25% four times in five, though small ones can be far off."}, "notes": ["The gradients are for atoms at rest. Vzz is the tensor's principal value of largest size. A coupling is the size of eQVzz/h, for the isotope's tabulated quadrupole moment Q (Stone, IAEA, INDC(NDS)-0833, 2021, and for Bi arXiv:2503.19488). A site's number counts its element's sites in the structure's order. The gradients are calculated with harder PAW data than usual, which can change the gradients at elements other than Bi by about a tenth.", "Spin–orbit coupling is left out, which can move the gradients at and beside Sn and Bi. In our tests it moved some heavy elements' by next to nothing, and Bi's in Bi₂Se₃ by over half."], "caution": "Some of these results are doubtful; see the notes after them.", "values": {"sites": {"Mg1": {"Vzz_1e21_V_per_m2": null}, "Mg2": {"Vzz_1e21_V_per_m2": null}, "Mg3": {"Vzz_1e21_V_per_m2": 0.42, "asymmetry": 0.12, "isotope": "25Mg", "quadrupole_coupling_size_MHz": 2.02, "highest_NQR_line_MHz": 0.606}, "Mg4": {"Vzz_1e21_V_per_m2": 0.3, "asymmetry": 0.13, "isotope": "25Mg", "quadrupole_coupling_size_MHz": 1.42, "highest_NQR_line_MHz": 0.425}, "Mg5": {"Vzz_1e21_V_per_m2": null}, "Mg6": {"Vzz_1e21_V_per_m2": -0.7, "asymmetry": 0.53, "isotope": "25Mg", "quadrupole_coupling_size_MHz": 3.39, "highest_NQR_line_MHz": 0.968}, "Mg7": {"Vzz_1e21_V_per_m2": -0.56, "asymmetry": 0.41, "isotope": "25Mg", "quadrupole_coupling_size_MHz": 2.7, "highest_NQR_line_MHz": 0.786}, "Sn": {"Vzz_1e21_V_per_m2": 12.8, "asymmetry": 0.2}, "Bi": {"Vzz_1e21_V_per_m2": 21.4, "asymmetry": 0.41, "Vzz_axis": "along b (towards a neighbouring Sn)", "isotope": "209Bi", "quadrupole_coupling_size_MHz": 218, "highest_NQR_line_MHz": 35.9}}}, "structure": {"cell": {"a": 10.381, "b": 6.56, "c": 10.909}, "sites": [["Mg", "2a", 0, 0, -0.0006], ["Mg", "2a", 0, 0, 0.5], ["Mg", "4c", 0.2439, 0, 0.1744], ["Mg", "4c", 0.2486, 0, 0.6737], ["Mg", "4d", 0, 0.2493, 0.7505], ["Mg", "4e", 0.5, 0.2498, 0.2564], ["Mg", "8f", 0.2462, 0.2473, 0.4211], ["Sn", "2b", 0.5, 0, 0.5088], ["Bi", "2b", 0.5, 0, 0.0096]], "relaxed_in": "r²SCAN", "starting_structure": "a calculated one from the Alexandria database"}, "ground_state": {"method": "r²SCAN", "program": "dft", "energy_above_hull_meV_per_atom": 86, "magnetic_order": "none"}, "notes_on_the_results": {"notes": ["In 10²¹ V/m², Vzz comes out as +0.21 (asymmetry 0.40) at Mg1, +0.2 (asymmetry 0.38) at Mg2 and +0.17 (asymmetry 0.23) at Mg5. That isn't given as a value, since it changes much with the k-points.", "At Bi, a coarser mesh of k-points changes the gradient by 19%.", "By Löwdin's projections, Bi's p orbital along the axis of Vzz holds 1.21 electrons, and the two across it 1.54 each on average. These counts move charge from anions to cations, so they compare only between sites with like neighbours, and to about 0.03 electron. In our tests such counts followed large changes of a gradient, but not always those of about 10%.", "At Mg3, Mg4, Mg6, Mg7 and Sn, a coarser mesh of k-points may change the gradient by up to a quarter, or by 0.04 × 10²¹ V/m² where it is small.", "The remaining notes are on the crystal's structure and ground state.", "Another structure of this formula, one from the Materials Project in space group P-6m2, lies 25 meV per atom below the crystal."]}, "run_times": {"this_property": ["r²SCAN single point with electric field gradients, 2 runs (16 atoms, 800 eV cutoff): 29 s (256 k-points) and 51 s (480 k-points) on 16 vCPUs (AMD EPYC).", "r²SCAN single point (16 atoms, 576 k-points): 43 s on 16 vCPUs (AMD EPYC).", "Together these used 33 vCPU-minutes."]}}